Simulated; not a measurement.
{"formula": "SrCoN3", "space_group": "Cmcm", "property": "band gap", "method": {"name": "HSE06, without phonons or spin–orbit coupling", "program": "dft", "known_error": "In our tests HSE06 left no gap in two magnets that are measured to have one of about 1 eV or more."}, "notes": ["The calculation keeps the crystal's symmetry, so it could miss a gap that needs orbitals or charges to order, or atoms to pair.", "The remaining notes are on the crystal's structure and ground state.", "r²SCAN can give a metal moments that are too large, or that the real one lacks, and can choose the wrong order."], "caution": "The crystal's structure or ground state is in some doubt; see the notes after the results.", "structure": {"cell": {"a": 3.965, "b": 12.164, "c": 5.591}, "sites": [["Sr", "4c", 0, 0.3869, 0.25], ["Co", "4c", 0, 0.0923, 0.25], ["N", "4a", 0, 0, 0], ["N", "8g", 0.1517, 0.6955, 0.25]], "relaxed_in": "r²SCAN", "starting_structure": "a calculated one from the Open Quantum Materials Database"}, "values": {"band_gap_eV": 0.0}, "ground_state": {"method": "r²SCAN", "program": "dft", "energy_above_hull_meV_per_atom": 25, "band_gap_eV": 0.0, "magnetic_order": "antiferromagnetic", "kind_of_order_is_decided_in_this_method": false}, "notes_on_the_results": {"notes": ["The remaining notes are on the crystal's structure and ground state.", "The crystal lies 25 meV per atom above another structure of this formula, one from Alexandria in space group C2/m.", "The magnetic order is undecided, since the lowest states are too close to rank with confidence.", "The ground state's bands, in r²SCAN, touch or overlap only slightly, and that functional can close a real gap."]}, "run_times": {"this_property": ["HSE06 single point with band energies (20 atoms, 64 k-points, bands at 9 k-points, spin-polarised): 2.2 min on 16 vCPUs (Intel Xeon).", "HSE06 single point with band energies (20 atoms, 64 k-points, bands at 9 k-points, spin-polarised): 76 s on 32 vCPUs (Intel Xeon).", "PBEsol+U single point, 4 runs (20 atoms, 12 k-points, spin-polarised): 11 to 20 s each on 4 vCPUs (Intel Xeon), summing to 64 s.", "PBEsol+U search for the lowest filling of the orbitals (20 atoms, 12 k-points, spin-polarised, light settings): 2.8 min on 4 vCPUs (Intel Xeon).", "Together these used 91 vCPU-minutes."]}}